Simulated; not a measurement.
{"material": "Sb(0001) on Ta-ended Ta₂N(10−11) (ε-Fe₂N structure)", "family": "metal films on conducting carbides and nitrides", "design": {"metal": "Sb(0001)", "substrate": "Ta2N(10-11):Ta"}, "interface": "Sb(0001) on Ta-ended Ta₂N(10−11) (ε-Fe₂N structure)", "metal_structure": "α-arsenic", "model": "A clean film on a clean face, at 0 K. It is strained to a common cell with at least six of its atoms to a layer, and never to a smaller one or a multiple of that, even where the two lattices match, so it usually meets the face at many different sites. The work of adhesion is the work to part them, or twice the metal's surface energy if that is less. The contact angle follows from it by the Young–Dupré equation.", "method": "r²SCAN+rVV10 with PAW at 450 eV, in the DFT code. The learned potential PET-MAD searched for the face's reconstruction and the film's placing, and DFT relaxed the lowest that it found, with the ceramic's lower half held and the film's outer layers rigid. There is no dipole correction. Each material's crystal and surface energy, and an insulator's band edges, were calculated once beforehand, and aren't among this design's timed runs.", "check_against_measurements": {"summary": "The work of adhesion was compared with published wetting, mostly read at second hand (Samsonov 1980, Xiao 1996, Nicholas 1998, Frage 2002, and others). Nearly all is of liquid drops, whose works were divided by 0.78, the median ratio of the liquids' measured tensions to the calculated surface energies. Only six pairs on these crystals were scored, too few for a verdict. Changes between Ag, Cu, Co and Ni on TiN were 0.89 J/m² off, against 1.68 for predicting none. The one change of substrate was 2.7 J/m² off, against a single doubtful angle for Co on ZrN, so the least change is supported only for a change of metal. On TiN and TiC, Ag, Cu, Co and Sn came out 0.5 to 1.2 J/m² too high. Pairs that reacted in the laboratory or were disputed were left out, though some are allowed here, such as Co on TiC. The angle was not scored, and the height is unchecked. Those six are all on the rock salt structure. Two that were found later, Cu on Mo₂C and Ag on Ti₂SnC, were missed by 0.1 and 0.2 J/m². The second was calculated to wet fully, so its value is just twice silver's surface energy. The other structures are unchecked, as are films of Sb, Bi and compounds.", "properties": {"work of adhesion": {"bar": "missed, with an error in a change of 1.30 J/m² where at most 0.45 was allowed, on 4 independent changes where 8 were needed", "least_change_taken_as_resolved": "1.5 J/m²"}}}, "warnings": ["This face's ending names its highest atoms, or an ionic crystal's highest cation, which needn't make up its whole outer plane.", "To fit the cell, the film is strained by over 7% in one direction, far more than a thick film would hold. The work to part is that strained film's, while the metal's surface energy, which sets the contact angle and caps the work of adhesion, is the unstrained one."], "caution": "Some of these results are doubtful; see the notes after them.", "work_of_adhesion_J_per_m2": 0.6, "work_to_part_J_per_m2": 2.93, "work_to_part_before_sides_relax_J_per_m2": 4.36, "work_to_part_by_PET_MAD_J_per_m2": 2.69, "given_back_as_sides_relax_J_per_m2": {"film": 1.25, "ceramic": 0.19}, "contact_angle_degrees": 0, "metal_surface_energy_J_per_m2": 0.3, "ceramic_surface_energy_mean_of_both_faces_J_per_m2": 3.28, "first_layer_above_highest_ceramic_atom_angstrom": 1.01, "first_layer_to_nearest_ceramic_atom": {"Sb–Ta": {"least_angstrom": 2.66, "mean_angstrom": 2.79, "film_atoms": 9, "film_atoms_near_the_least": 8, "near_means_within_angstrom": 0.35}, "Sb–N": {"least_angstrom": 3.26, "mean_angstrom": 3.48, "film_atoms": 9, "film_atoms_near_the_least": 8, "near_means_within_angstrom": 0.35}}, "in_the_top_angstrom_of_a_cell_of_the_bare_face": "3 Ta", "area_angstrom2": 141.8, "film_principal_strains": [0.0721, -0.0938], "angle_as_laid_between_film_shortest_in_plane_bond_and_face_shortest_repeat_degrees": 30.4, "k_mesh": [4, 2, 1], "crystals": ["Ta₂N is indexed in P-31m, with a = 5.279 Å, c = 4.921 Å, as DFT relaxed it. It started from the Materials Project's entry mp-1079438, which PET-MAD relaxed first.", "Sb is indexed in R-3m, with a = 4.328 Å, c = 11.344 Å, as DFT relaxed it. It started from the Crystallography Open Database's entry 9009655, which PET-MAD relaxed first."], "structure_relaxed_by_PET_MAD": {"cell_angstrom": [[5.286, 4.913, 0.0], [-13.009, 14.74, 0.0], [0.0, 0.0, 31.952]], "elements": ["Ta", "Ta", "Ta", "Ta", "Ta", "Ta", "Ta", "Ta", "Ta", "Ta", "Ta", "Ta", "N", "N", "N", "N", "Ta", "Ta", "Ta", "Ta", "N", "N", "N", "N", "Ta", "Ta", "Ta", "Ta", "N", "N", "N", "N", "Ta", "Ta", "Ta", "Ta", "Ta", "Ta", "Ta", "Ta", "Ta", "Ta", "Ta", "Ta", "Ta", "Ta", "Ta", "Ta", "N", "N", "N", "N", "Ta", "Ta", "Ta", "Ta", "N", "N", "N", "N", "Ta", "Ta", "Ta", "Ta", "N", "N", "N", "N", "Ta", "Ta", "Ta", "Ta", "Ta", "Ta", "Ta", "Ta", "Ta", "Ta", "Ta", "Ta", "Ta", "Ta", "Ta", "Ta", "N", "N", "N", "N", "Ta", "Ta", "Ta", "Ta", "N", "N", "N", "N", "Ta", "Ta", "Ta", "Ta", "N", "N", "N", "N", "Ta", "Ta", "Ta", "Ta", "Sb", "Sb", "Sb", "Sb", "Sb", "Sb", "Sb", "Sb", "Sb", "Sb", "Sb", "Sb", "Sb", "Sb", "Sb", "Sb", "Sb", "Sb", "Sb", "Sb", "Sb", "Sb", "Sb", "Sb", "Sb", "Sb", "Sb", "Sb", "Sb", "Sb", "Sb", "Sb", "Sb", "Sb", "Sb", "Sb", "Sb", "Sb", "Sb", "Sb", "Sb", "Sb", "Sb", "Sb", "Sb", "Sb", "Sb", "Sb", "Sb", "Sb", "Sb", "Sb", "Sb", "Sb"], "positions_angstrom": [[-6.018, 12.777, 14.827], [-3.975, 7.909, 14.777], [-2.162, 2.946, 14.79], [-7.925, 17.635, 14.742], [-8.695, 12.604, 14.143], [-6.658, 7.686, 14.067], [0.477, 7.677, 14.102], [2.446, 2.781, 14.038], [-5.704, 15.738, 13.686], [-3.749, 10.833, 13.778], [-1.858, 5.947, 13.687], [0.081, 0.99, 13.708], [-8.912, 10.694, 13.372], [-1.692, 10.69, 13.341], [0.221, 5.768, 13.35], [-10.856, 15.607, 13.335], [-6.809, 10.618, 13.02], [-4.888, 5.722, 12.95], [2.324, 5.698, 12.991], [-8.756, 15.523, 12.953], [-5.306, 12.087, 12.903], [-3.368, 7.216, 12.847], [-1.455, 2.264, 12.879], [-7.238, 17.009, 12.834], [-11.083, 13.657, 12.64], [-3.873, 13.65, 12.689], [-1.93, 8.774, 12.584], [-0.018, 3.828, 12.687], [-8.93, 13.528, 12.224], [-6.999, 8.632, 12.241], [0.222, 8.632, 12.214], [2.142, 3.71, 12.211], [-6.745, 13.436, 11.987], [-4.809, 8.536, 11.964], [-2.887, 3.602, 11.966], [-8.672, 18.349, 11.946], [-9.12, 11.578, 11.376], [-1.935, 11.59, 11.359], [0.02, 6.669, 11.365], [-11.085, 16.494, 11.349], [-4.809, 11.359, 10.915], [-2.874, 6.438, 10.891], [-0.95, 1.526, 10.905], [-6.739, 16.259, 10.89], [-9.107, 14.379, 10.248], [-7.177, 9.475, 10.269], [0.04, 9.469, 10.237], [1.97, 4.564, 10.261], [-6.963, 14.279, 9.996], [-5.033, 9.366, 9.996], [-3.102, 4.453, 9.996], [4.115, 4.453, 9.996], [-12.043, 14.174, 9.728], [-4.826, 14.174, 9.728], [-2.895, 9.261, 9.728], [-0.965, 4.348, 9.728], [-8.641, 10.784, 9.438], [-1.424, 10.784, 9.438], [0.506, 5.871, 9.438], [-10.572, 15.697, 9.438], [-7.18, 12.318, 9.107], [-5.249, 7.405, 9.107], [1.968, 7.405, 9.107], [-9.111, 17.231, 9.107], [-5.054, 12.238, 8.883], [-3.124, 7.325, 8.883], [-1.193, 2.412, 8.883], [-6.985, 17.151, 8.883], [-10.132, 12.102, 8.646], [-2.916, 12.102, 8.646], [-0.985, 7.188, 8.646], [0.946, 2.275, 8.646], [-5.196, 10.282, 8.083], [-3.265, 5.369, 8.083], [3.951, 5.369, 8.083], [-7.127, 15.196, 8.083], [-8.314, 9.999, 7.452], [-1.098, 9.999, 7.452], [0.833, 5.086, 7.452], [-10.245, 14.912, 7.452], [-5.261, 13.086, 6.89], [-3.331, 8.173, 6.89], [-1.4, 3.26, 6.89], [-7.192, 17.999, 6.89], [-10.344, 12.981, 6.614], [-3.127, 12.981, 6.614], [-1.196, 8.068, 6.614], [0.734, 3.155, 6.614], [-8.208, 12.971, 6.505], [-6.277, 8.058, 6.505], [0.939, 8.058, 6.505], [2.87, 3.144, 6.505], [-6.653, 14.442, 6.042], [-4.723, 9.529, 6.042], [-2.792, 4.616, 6.042], [4.425, 4.616, 6.042], [-5.164, 15.969, 5.957], [-3.233, 11.056, 5.957], [-1.303, 6.143, 5.957], [0.628, 1.229, 5.957], [-8.397, 11.155, 5.5], [-1.181, 11.155, 5.5], [0.75, 6.242, 5.5], [-10.328, 16.068, 5.5], [-6.352, 10.836, 5.64], [-4.422, 5.922, 5.64], [2.795, 5.922, 5.64], [-8.283, 15.749, 5.64], [-3.487, 13.201, 15.721], [-5.885, 9.967, 15.736], [1.39, 9.959, 15.461], [-7.657, 14.88, 15.489], [-8.439, 11.749, 17.167], [-9.537, 19.717, 15.628], [-5.539, 18.238, 15.739], [-14.453, 22.39, 16.086], [-9.369, 22.982, 17.905], [-5.678, 12.752, 17.823], [0.39, 11.558, 17.475], [-2.968, 10.104, 16.54], [-9.807, 14.005, 18.508], [-5.765, 15.514, 18.732], [-12.62, 17.888, 15.723], [-8.364, 16.478, 17.709], [-9.91, 25.791, 18.51], [-11.556, 21.378, 16.899], [-3.557, 14.955, 21.161], [-4.461, 11.134, 21.161], [-5.365, 7.312, 21.161], [-7.036, 17.684, 21.161], [-7.939, 13.863, 21.161], [-10.514, 20.414, 21.161], [-11.418, 16.593, 21.161], [-13.992, 23.144, 21.161], [-14.896, 19.322, 21.161], [-5.319, 13.317, 22.671], [-6.223, 9.496, 22.671], [-1.841, 10.588, 22.671], [-8.798, 16.047, 22.671], [-9.701, 12.225, 22.671], [-12.276, 18.776, 22.671], [-7.894, 19.868, 22.671], [-15.754, 21.506, 22.671], [-11.372, 22.598, 22.671], [-7.081, 11.68, 24.942], [-2.699, 12.771, 24.942], [-3.603, 8.95, 24.942], [-10.56, 14.409, 24.942], [-6.178, 15.501, 24.942], [-14.038, 17.139, 24.942], [-9.656, 18.23, 24.942], [-12.23, 24.781, 24.942], [-13.134, 20.96, 24.942], [-3.557, 14.955, 26.452], [-4.461, 11.134, 26.452], [-5.365, 7.312, 26.452], [-7.036, 17.684, 26.452], [-7.939, 13.863, 26.452], [-10.514, 20.414, 26.452], [-11.418, 16.593, 26.452], [-13.992, 23.144, 26.452], [-14.896, 19.322, 26.452]]}, "structure_relaxed_by_DFT": {"cell_angstrom": [[5.286, 4.913, 0.0], [-13.009, 14.74, 0.0], [0.0, 0.0, 31.952]], "elements": ["Ta", "Ta", "Ta", "Ta", "Ta", "Ta", "Ta", "Ta", "Ta", "Ta", "Ta", "Ta", "N", "N", "N", "N", "Ta", "Ta", "Ta", "Ta", "N", "N", "N", "N", "Ta", "Ta", "Ta", "Ta", "N", "N", "N", "N", "Ta", "Ta", "Ta", "Ta", "Ta", "Ta", "Ta", "Ta", "Ta", "Ta", "Ta", "Ta", "Ta", "Ta", "Ta", "Ta", "N", "N", "N", "N", "Ta", "Ta", "Ta", "Ta", "N", "N", "N", "N", "Ta", "Ta", "Ta", "Ta", "N", "N", "N", "N", "Ta", "Ta", "Ta", "Ta", "Ta", "Ta", "Ta", "Ta", "Ta", "Ta", "Ta", "Ta", "Ta", "Ta", "Ta", "Ta", "N", "N", "N", "N", "Ta", "Ta", "Ta", "Ta", "N", "N", "N", "N", "Ta", "Ta", "Ta", "Ta", "N", "N", "N", "N", "Ta", "Ta", "Ta", "Ta", "Sb", "Sb", "Sb", "Sb", "Sb", "Sb", "Sb", "Sb", "Sb", "Sb", "Sb", "Sb", "Sb", "Sb", "Sb", "Sb", "Sb", "Sb", "Sb", "Sb", "Sb", "Sb", "Sb", "Sb", "Sb", "Sb", "Sb", "Sb", "Sb", "Sb", "Sb", "Sb", "Sb", "Sb", "Sb", "Sb", "Sb", "Sb", "Sb", "Sb", "Sb", "Sb", "Sb", "Sb", "Sb", "Sb", "Sb", "Sb", "Sb", "Sb", "Sb", "Sb", "Sb", "Sb"], "positions_angstrom": [[-6.037, 12.806, 14.782], [-3.998, 8.012, 14.719], [-2.169, 3.055, 14.735], [-7.865, 17.699, 14.701], [-8.75, 12.64, 14.158], [-6.683, 7.711, 14.082], [0.478, 7.674, 14.118], [2.458, 2.784, 14.035], [-5.708, 15.709, 13.609], [-3.744, 10.846, 13.762], [-1.86, 5.942, 13.683], [0.092, 1.017, 13.696], [-8.926, 10.716, 13.344], [-1.698, 10.703, 13.311], [0.224, 5.774, 13.323], [-10.857, 15.617, 13.299], [-6.823, 10.627, 13.009], [-4.888, 5.73, 12.922], [2.351, 5.714, 12.983], [-8.75, 15.539, 12.91], [-5.303, 12.102, 12.873], [-3.374, 7.23, 12.836], [-1.433, 2.298, 12.869], [-7.228, 17.027, 12.823], [-11.085, 13.669, 12.545], [-3.872, 13.651, 12.59], [-1.931, 8.77, 12.519], [-0.008, 3.844, 12.577], [-8.941, 13.532, 12.205], [-7.012, 8.626, 12.221], [0.207, 8.623, 12.215], [2.14, 3.708, 12.203], [-6.765, 13.435, 11.963], [-4.831, 8.54, 11.928], [-2.902, 3.604, 11.94], [-8.679, 18.363, 11.922], [-9.096, 11.571, 11.363], [-1.911, 11.576, 11.357], [0.04, 6.649, 11.361], [-11.06, 16.482, 11.344], [-4.795, 11.35, 10.905], [-2.871, 6.44, 10.884], [-0.941, 1.534, 10.886], [-6.743, 16.263, 10.874], [-9.11, 14.37, 10.222], [-7.181, 9.464, 10.243], [0.038, 9.461, 10.228], [1.972, 4.557, 10.242], [-6.963, 14.279, 9.996], [-5.033, 9.366, 9.996], [-3.102, 4.453, 9.996], [4.115, 4.453, 9.996], [-12.043, 14.174, 9.728], [-4.826, 14.174, 9.728], [-2.895, 9.261, 9.728], [-0.965, 4.348, 9.728], [-8.641, 10.784, 9.438], [-1.424, 10.784, 9.438], [0.506, 5.871, 9.438], [-10.572, 15.697, 9.438], [-7.18, 12.318, 9.107], [-5.249, 7.405, 9.107], [1.968, 7.405, 9.107], [-9.111, 17.231, 9.107], [-5.054, 12.238, 8.883], [-3.124, 7.325, 8.883], [-1.193, 2.412, 8.883], [-6.985, 17.151, 8.883], [-10.132, 12.102, 8.646], [-2.916, 12.102, 8.646], [-0.985, 7.188, 8.646], [0.946, 2.275, 8.646], [-5.196, 10.282, 8.083], [-3.265, 5.369, 8.083], [3.951, 5.369, 8.083], [-7.127, 15.196, 8.083], [-8.314, 9.999, 7.452], [-1.098, 9.999, 7.452], [0.833, 5.086, 7.452], [-10.245, 14.912, 7.452], [-5.261, 13.086, 6.89], [-3.331, 8.173, 6.89], [-1.4, 3.26, 6.89], [-7.192, 17.999, 6.89], [-10.344, 12.981, 6.614], [-3.127, 12.981, 6.614], [-1.196, 8.068, 6.614], [0.734, 3.155, 6.614], [-8.208, 12.971, 6.505], [-6.277, 8.058, 6.505], [0.939, 8.058, 6.505], [2.87, 3.144, 6.505], [-6.653, 14.442, 6.042], [-4.723, 9.529, 6.042], [-2.792, 4.616, 6.042], [4.425, 4.616, 6.042], [-5.164, 15.969, 5.957], [-3.233, 11.056, 5.957], [-1.303, 6.143, 5.957], [0.628, 1.229, 5.957], [-8.397, 11.155, 5.5], [-1.181, 11.155, 5.5], [0.75, 6.242, 5.5], [-10.328, 16.068, 5.5], [-6.352, 10.836, 5.64], [-4.422, 5.922, 5.64], [2.795, 5.922, 5.64], [-8.283, 15.749, 5.64], [-3.525, 13.221, 15.745], [-5.932, 10.005, 15.699], [1.298, 10.011, 15.467], [-7.666, 14.94, 15.467], [-8.518, 11.814, 17.193], [-9.575, 19.727, 15.591], [-5.555, 18.43, 15.796], [-14.507, 22.358, 16.045], [-9.336, 23.051, 17.881], [-5.667, 12.715, 17.802], [0.416, 11.738, 17.427], [-2.845, 10.128, 16.565], [-9.802, 14.158, 18.5], [-5.638, 15.479, 18.699], [-12.62, 17.91, 15.739], [-8.231, 16.539, 17.738], [-9.846, 25.894, 18.488], [-11.488, 21.4, 16.877], [-3.535, 14.946, 21.085], [-4.439, 11.124, 21.085], [-5.343, 7.303, 21.085], [-7.013, 17.675, 21.085], [-7.917, 13.854, 21.085], [-10.491, 20.405, 21.085], [-11.395, 16.584, 21.085], [-13.97, 23.134, 21.085], [-14.873, 19.313, 21.085], [-5.297, 13.308, 22.596], [-6.201, 9.487, 22.596], [-1.819, 10.579, 22.596], [-8.775, 16.038, 22.596], [-9.679, 12.216, 22.596], [-12.253, 18.767, 22.596], [-7.871, 19.859, 22.596], [-15.732, 21.497, 22.596], [-11.349, 22.589, 22.596], [-7.059, 11.67, 24.867], [-2.677, 12.762, 24.867], [-3.581, 8.941, 24.867], [-10.537, 14.4, 24.867], [-6.155, 15.492, 24.867], [-14.015, 17.13, 24.867], [-9.633, 18.221, 24.867], [-12.208, 24.772, 24.867], [-13.111, 20.951, 24.867], [-3.535, 14.946, 26.377], [-4.439, 11.124, 26.377], [-5.343, 7.303, 26.377], [-7.013, 17.675, 26.377], [-7.917, 13.854, 26.377], [-10.491, 20.405, 26.377], [-11.395, 16.584, 26.377], [-13.97, 23.134, 26.377], [-14.873, 19.313, 26.377]]}, "work_of_adhesion_is_capped": "The calculated work to part is larger than the metal's own work of cohesion, so the work of adhesion is the latter. The work to part is the interface's, and a margin of under about 0.1 J/m² doesn't settle which would break first.", "notes_on_the_results": {"warnings": ["The first layer's atoms have moved sideways against one another by 1.3 Å in rms, so that layer has turned or rearranged under the rest of the film, and the results are for that structure. In PET-MAD this placing takes 2.69 J/m² to part, against a median of 2.43 for all 16.", "The ceramic's top, from which the height is taken, is at its highest Ta, and 0.24 Å above the bare face's. Of the atoms in its outer 1 Å, 8 of 12 Ta have risen by 0.12 to 0.24 Å. The rest have kept their heights within 0.1 Å.", "Relaxed from where they part, the two sides would give 3.39 J/m². The work to part is less, since a side lies lower when it's relaxed as it was first made.", "In every placing that PET-MAD tried, some atom left its layer, so this interface is not abrupt."]}, "run_times": ["search of a film's placings with PET-MAD (162 atoms): 374 s on 16 vCPUs (AMD EPYC).", "r²SCAN+rVV10 relaxation of a slab (162 atoms): 739 s on 60 vCPUs (AMD EPYC).", "r²SCAN+rVV10 relaxation of a slab, 5 runs (54 to 108 atoms): 45 to 1,827 s each on 16 vCPUs (AMD EPYC, Intel Xeon)."]}